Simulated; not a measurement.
{"formula": "Bi12GeO20", "space_group": "I23", "property": "Bader charges", "method": {"name": "r²SCAN, with Bader's analysis of the density", "program": "our DFT code", "known_error": "In our tests on over 100 crystals, our DFT code's and VASP's mean charges of an element differed by 0.01 e in the median, and by about 0.3 e at most, in perchlorates, where our DFT code's match a calculation with all the electrons."}, "notes": ["Sites are numbered by element in the order of the structure's list, and are given only where an element's atoms differ by 0.05 e or more.", "A Bader charge is not an oxidation state: in a salt it's usually smaller, and in an alloy it also counts how the atoms share the space.", "Our own script averages the atoms' charges, and gives any maximum of the density on a bond between two like atoms of a non-metal or metalloid to those atoms.", "The values leave out spin–orbit coupling.", "The remaining notes are on the crystal's structure and ground state.", "With spin–orbit coupling a gap in r²SCAN is usually too narrow, so it needn't be nearer the real one than the gap without."], "caution": "The crystal's structure or ground state is in some doubt; see the notes after the results.", "structure": {"cell": {"a": 10.191}, "sites": [["Bi", "24f", 0.0165, 0.1762, 0.6813], ["Ge", "2a", 0, 0, 0], ["O", "8c", 0.1003, 0.1003, 0.1003], ["O", "8c", 0.3049, 0.3049, 0.3049], ["O", "24f", 0.0127, 0.3663, 0.2515]], "relaxed_in": "r²SCAN", "starting_structure": "a measured one from the Crystallography Open Database"}, "values": {"mean_charges_e": {"Bi": 1.89, "Ge": 2.38, "O": -1.25}, "charges_of_unlike_sites_e": {"O1": -1.32, "O2": -1.25, "O3": -1.23}, "mean_basin_volumes_Å3": {"Bi": 19.8, "Ge": 7.8, "O": 14.2}}, "ground_state": {"method": "r²SCAN", "program": "our DFT code", "energy_above_hull_meV_per_atom": 0, "magnetic_order": "none"}, "notes_on_the_results": {"notes": ["The remaining notes are on the crystal's structure and ground state.", "The ground state's band edges weren't searched for again with spin–orbit coupling, so its gap with that may be too wide.", "Without spin–orbit coupling, a wide gap in r²SCAN of an oxide of Bi is typically within about 10% of the measured edge of absorption."]}, "run_times": {"this_property": ["Our DFT code, r²SCAN single point with Bader charges (33 atoms, 5×5×5 k-mesh): 24 s on 16 vCPUs (Intel Xeon)."]}}